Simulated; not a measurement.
{"material": "W(110) on WSi₂(101) (molybdenum disilicide structure)", "family": "metal films on silicides and a germanide", "design": {"metal": "W(110)", "substrate": "WSi2(101)"}, "interface": "W(110) on WSi₂(101) (molybdenum disilicide structure)", "metal_structure": "bcc", "model": "A clean film on a clean face, at 0 K. It is strained to a common cell with at least six of its atoms to a layer, and never to a smaller one or a multiple of that, even where the two lattices match, so it usually meets the face at many different sites. The work of adhesion is the work to part them, or twice the metal's surface energy if that is less. The contact angle follows from it by the Young–Dupré equation.", "method": "r²SCAN+rVV10 with PAW at 450 eV, in the DFT code. The learned potential PET-MAD searched for the face's reconstruction and the film's placing, and DFT relaxed the lowest that it found, with the ceramic's lower half held and the film's outer layers rigid. There is no dipole correction. Each material's crystal and surface energy, and an insulator's band edges, were calculated once beforehand, and aren't among this design's timed runs.", "check_against_measurements": {"summary": "No measurement of wetting was found for these crystals, so the values are unchecked. On insulating oxides and halides, the same method's changes were 0.73 J/m² off, against 0.84 for predicting none.", "properties": {}}, "work_of_adhesion_J_per_m2": 4.57, "work_to_part_J_per_m2": 4.57, "work_to_part_before_sides_relax_J_per_m2": 5.24, "work_to_part_by_PET_MAD_J_per_m2": 3.99, "given_back_as_sides_relax_J_per_m2": {"film": 0.28, "ceramic": 0.38}, "contact_angle_degrees": 80, "metal_surface_energy_J_per_m2": 3.91, "ceramic_surface_energy_mean_of_both_faces_J_per_m2": 2.57, "first_layer_above_highest_ceramic_atom_angstrom": 1.86, "first_layer_to_nearest_ceramic_atom": {"W–Si": {"least_angstrom": 2.32, "mean_angstrom": 2.54, "film_atoms": 11, "film_atoms_near_the_least": 8, "near_means_within_angstrom": 0.35}, "W–W": {"least_angstrom": 2.79, "mean_angstrom": 3.14, "film_atoms": 11, "film_atoms_near_the_least": 7, "near_means_within_angstrom": 0.35}}, "in_the_top_angstrom_of_a_cell_of_the_bare_face": "1 Si and 1 W", "area_angstrom2": 81.1, "film_principal_strains": [0.0341, 0.0084], "angle_as_laid_between_film_shortest_in_plane_bond_and_face_shortest_repeat_degrees": 33.3, "k_mesh": [6, 2, 1], "crystals": ["WSi₂ is indexed in I4/mmm, with a = 3.205 Å, c = 7.796 Å, as DFT relaxed it. It started from the Crystallography Open Database's entry 1532195, which PET-MAD relaxed first."], "structure_relaxed_by_PET_MAD": {"cell_angstrom": [[-3.369, 2.996, 0.0], [-13.575, -11.984, 0.0], [0.0, 0.0, 27.283]], "elements": ["Si", "Si", "Si", "Si", "Si", "Si", "W", "W", "W", "W", "W", "W", "Si", "Si", "Si", "Si", "Si", "Si", "Si", "Si", "Si", "Si", "Si", "Si", "W", "W", "W", "W", "W", "W", "Si", "Si", "Si", "Si", "Si", "Si", "Si", "Si", "Si", "Si", "Si", "Si", "W", "W", "W", "W", "W", "W", "Si", "Si", "Si", "Si", "Si", "Si", "W", "W", "W", "W", "W", "W", "W", "W", "W", "W", "W", "W", "W", "W", "W", "W", "W", "W", "W", "W", "W", "W", "W", "W", "W", "W", "W", "W", "W", "W", "W", "W", "W", "W", "W", "W", "W", "W", "W", "W", "W", "W", "W", "W"], "positions_angstrom": [[-12.332, -10.742, 5.5], [-10.053, -4.75, 5.5], [-11.192, -7.746, 5.5], [-5.544, -4.75, 5.5], [-3.265, 1.242, 5.5], [-4.405, -1.754, 5.5], [-13.482, -6.877, 6.45], [-7.833, -3.881, 6.45], [-8.973, -6.877, 6.45], [-6.694, -0.885, 6.45], [-14.621, -9.873, 6.45], [-2.185, -0.885, 6.45], [-12.398, -9.003, 7.328], [-10.12, -3.011, 7.328], [-11.259, -6.007, 7.328], [-5.611, -3.011, 7.328], [-16.907, -9.003, 7.328], [-4.471, -0.015, 7.328], [-14.649, -8.147, 8.339], [-9.001, -5.151, 8.339], [-10.14, -8.147, 8.339], [-7.862, -2.155, 8.339], [-2.213, 0.842, 8.339], [-3.353, -2.155, 8.339], [-12.387, -7.292, 9.342], [-6.739, -4.296, 9.342], [-11.248, -4.296, 9.342], [-5.6, -1.3, 9.342], [-13.527, -10.288, 9.342], [-4.46, 1.696, 9.342], [-11.267, -9.39, 10.312], [-9.008, -3.46, 10.297], [-10.151, -6.415, 10.356], [-4.471, -3.425, 10.361], [-15.787, -9.448, 10.332], [-3.352, -0.453, 10.4], [-13.504, -8.526, 11.242], [-7.895, -5.633, 11.303], [-12.366, -5.551, 11.303], [-6.711, -2.617, 11.21], [-1.044, 0.419, 11.323], [-5.566, 0.351, 11.416], [-12.39, -10.659, 12.174], [-10.102, -4.702, 12.368], [-11.287, -7.661, 12.299], [-5.677, -4.773, 12.188], [-3.3, 1.272, 12.361], [-4.495, -1.818, 12.476], [-13.622, -6.765, 13.183], [-7.775, -3.848, 13.089], [-9.073, -6.952, 13.265], [-6.966, -1.277, 13.21], [-14.531, -9.647, 13.114], [-2.17, -0.841, 13.159], [-16.211, -4.916, 15.222], [-15.651, -7.635, 14.961], [-18.492, -7.401, 15.299], [-17.791, -10.032, 15.27], [-20.57, -9.668, 15.173], [-19.899, -12.292, 15.245], [-22.712, -12.094, 14.992], [-22.13, -14.749, 15.147], [-24.901, -14.549, 15.069], [-24.369, -17.398, 15.009], [-13.526, -5.136, 15.211], [-11.806, -6.602, 17.335], [-14.566, -6.367, 17.352], [-17.331, -6.078, 17.356], [-16.713, -8.778, 17.384], [-19.506, -8.519, 17.423], [-18.901, -11.21, 17.398], [-21.685, -10.943, 17.353], [-21.058, -13.64, 17.319], [-23.846, -13.376, 17.299], [-23.232, -16.112, 17.287], [-25.973, -15.83, 17.31], [-16.261, -4.822, 19.547], [-15.658, -7.546, 19.547], [-18.423, -7.274, 19.547], [-17.82, -9.997, 19.547], [-20.585, -9.725, 19.547], [-19.981, -12.449, 19.547], [-22.747, -12.176, 19.547], [-22.143, -14.9, 19.547], [-24.909, -14.628, 19.547], [-24.305, -17.351, 19.547], [-13.496, -5.095, 19.547], [-11.811, -6.593, 21.782], [-14.577, -6.32, 21.782], [-17.342, -6.048, 21.782], [-16.738, -8.772, 21.782], [-19.504, -8.499, 21.782], [-18.9, -11.223, 21.782], [-21.666, -10.951, 21.782], [-21.062, -13.674, 21.782], [-23.828, -13.402, 21.782], [-23.224, -16.126, 21.782], [-25.99, -15.853, 21.782]]}, "structure_relaxed_by_DFT": {"cell_angstrom": [[-3.369, 2.996, 0.0], [-13.575, -11.984, 0.0], [0.0, 0.0, 27.283]], "elements": ["Si", "Si", "Si", "Si", "Si", "Si", "W", "W", "W", "W", "W", "W", "Si", "Si", "Si", "Si", "Si", "Si", "Si", "Si", "Si", "Si", "Si", "Si", "W", "W", "W", "W", "W", "W", "Si", "Si", "Si", "Si", "Si", "Si", "Si", "Si", "Si", "Si", "Si", "Si", "W", "W", "W", "W", "W", "W", "Si", "Si", "Si", "Si", "Si", "Si", "W", "W", "W", "W", "W", "W", "W", "W", "W", "W", "W", "W", "W", "W", "W", "W", "W", "W", "W", "W", "W", "W", "W", "W", "W", "W", "W", "W", "W", "W", "W", "W", "W", "W", "W", "W", "W", "W", "W", "W", "W", "W", "W", "W"], "positions_angstrom": [[-12.332, -10.742, 5.5], [-10.053, -4.75, 5.5], [-11.192, -7.746, 5.5], [-5.544, -4.75, 5.5], [-3.265, 1.242, 5.5], [-4.405, -1.754, 5.5], [-13.482, -6.877, 6.45], [-7.833, -3.881, 6.45], [-8.973, -6.877, 6.45], [-6.694, -0.885, 6.45], [-14.621, -9.873, 6.45], [-2.185, -0.885, 6.45], [-12.398, -9.003, 7.328], [-10.12, -3.011, 7.328], [-11.259, -6.007, 7.328], [-5.611, -3.011, 7.328], [-16.907, -9.003, 7.328], [-4.471, -0.015, 7.328], [-14.649, -8.147, 8.339], [-9.001, -5.151, 8.339], [-10.14, -8.147, 8.339], [-7.862, -2.155, 8.339], [-2.213, 0.842, 8.339], [-3.353, -2.155, 8.339], [-12.387, -7.292, 9.342], [-6.739, -4.296, 9.342], [-11.248, -4.296, 9.342], [-5.6, -1.3, 9.342], [-13.527, -10.288, 9.342], [-4.46, 1.696, 9.342], [-11.268, -9.392, 10.293], [-9.005, -3.458, 10.283], [-10.161, -6.428, 10.351], [-4.473, -3.426, 10.347], [-15.782, -9.454, 10.324], [-3.354, -0.442, 10.383], [-13.526, -8.529, 11.221], [-7.908, -5.621, 11.296], [-12.389, -5.558, 11.309], [-6.732, -2.609, 11.209], [-1.056, 0.432, 11.334], [-5.578, 0.365, 11.409], [-12.414, -10.663, 12.133], [-10.117, -4.671, 12.384], [-11.321, -7.665, 12.322], [-5.694, -4.764, 12.168], [-3.321, 1.282, 12.378], [-4.532, -1.799, 12.494], [-13.668, -6.792, 13.158], [-7.776, -3.845, 13.073], [-9.088, -6.938, 13.239], [-6.986, -1.244, 13.173], [-14.472, -9.607, 13.142], [-2.18, -0.827, 13.144], [-16.215, -4.879, 15.172], [-15.664, -7.587, 14.93], [-18.541, -7.38, 15.245], [-17.82, -10.019, 15.231], [-20.602, -9.646, 15.124], [-19.912, -12.301, 15.198], [-22.731, -12.104, 14.937], [-22.152, -14.748, 15.092], [-24.93, -14.573, 15.054], [-24.392, -17.413, 14.974], [-13.544, -5.123, 15.171], [-11.822, -6.601, 17.301], [-14.586, -6.352, 17.319], [-17.356, -6.068, 17.304], [-16.738, -8.762, 17.339], [-19.528, -8.507, 17.371], [-18.924, -11.207, 17.352], [-21.7, -10.942, 17.299], [-21.079, -13.641, 17.268], [-23.854, -13.371, 17.253], [-23.246, -16.11, 17.25], [-25.986, -15.827, 17.261], [-16.277, -4.817, 19.499], [-15.673, -7.54, 19.499], [-18.439, -7.268, 19.499], [-17.835, -9.992, 19.499], [-20.6, -9.719, 19.499], [-19.997, -12.443, 19.499], [-22.762, -12.171, 19.499], [-22.159, -14.894, 19.499], [-24.924, -14.622, 19.499], [-24.321, -17.346, 19.499], [-13.511, -5.089, 19.499], [-11.826, -6.587, 21.734], [-14.592, -6.315, 21.734], [-17.358, -6.042, 21.734], [-16.754, -8.766, 21.734], [-19.52, -8.494, 21.734], [-18.916, -11.217, 21.734], [-21.681, -10.945, 21.734], [-21.078, -13.669, 21.734], [-23.843, -13.396, 21.734], [-23.24, -16.12, 21.734], [-26.005, -15.848, 21.734]]}, "run_times": ["search of a film's placings with PET-MAD (98 atoms): 51 s on 16 vCPUs (AMD EPYC).", "r²SCAN+rVV10 relaxation of a slab, 5 runs (44 to 98 atoms): 60 to 227 s each on 16 vCPUs (AMD EPYC, Intel Xeon)."]}